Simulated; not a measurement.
{"formula": "Y3InO", "space_group": "Pm-3m", "property": "Raman spectrum", "method": {"name": "harmonic modes at Γ, from force constants by perturbation theory in r²SCAN", "program": "The DFT code, with our own scripts for the modes and their symmetries", "known_error": "In our tests on 8 metals, half of 23 measured Raman lines were met within 2.1%, but three were 13 to 15% off."}, "notes": ["The k-points can move a metal's low modes far: in our tests a denser mesh raised one by half in one metal, and made a large imaginary one real in another."], "structure": {"cell": {"a": 4.771}, "sites": [["Y", "3c", 0, 0.5, 0.5], ["In", "1a", 0, 0, 0], ["O", "1b", 0.5, 0.5, 0.5]], "relaxed_in": "r²SCAN", "starting_structure": "a calculated one, made by putting other elements into a structure from the Materials Project or the Crystallography Open Database and relaxing it with the learned potential PET-OMat"}, "values": {"lines_allowed_by_symmetry": 0, "strongest_line_cm-1": null, "strongest_line_percent_of_area": null, "strongest_line_efficiency_1e-9_per_cm_per_sr": 0, "total_efficiency_1e-9_per_cm_per_sr": 0, "lines": [], "optical_modes_by_where_symmetry_allows_them": {"infrared": "3T1u", "neither Raman nor infrared": "T2u"}}, "ground_state": {"method": "r²SCAN", "program": "dft", "energy_above_hull_meV_per_atom": 14, "magnetic_order": "none"}, "notes_on_the_results": {"notes": ["There is no first-order Raman line. Weaker scattering by pairs of phonons isn't calculated.", "A separate calculation of its harmonic spectrum, by frozen waves, found no imaginary mode at its own wavevectors."]}, "run_times": {"this_property": ["r²SCAN DFPT Γ-point phonons with their ground state (5 atoms, 864 k-points): 99 s on 16 vCPUs (Intel Xeon)."]}}